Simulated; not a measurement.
{"title": "the first reaction of F₂ near the Si–H end group's bond of (*Si)₂(*SiH)SiH, on Si(100)-(2×1), with one H on each dimer atom", "sort": "an etchant's first reaction at a bond", "process": "chemical etching, by neutral molecules or atoms in a vacuum, with no ions, light or solvent", "equation": "the surface + F₂(g) → F (on a further Si56) + F (on the site's own Si49 and its neighbour Si52), with the surface's Si49–Si52 parted", "notation": "A star marks an atom that is bound to the rest of the solid, a dot a dangling bond, and (g) one molecule or atom in the gas.", "surface": "Si(100)-(2×1), with one H on each dimer atom.", "molecules": ["F₂, fluorine"], "method": {"slab": "The slab was cut from the bulk crystal, with 7 atomic layers and an H-capped back. The lowest 2 layers and their H are held. For this record DFT relaxed all but the 32 held atoms of the slab's 80 (Si₅₆H₂₄), in a periodic cell of 10.87 by 10.87 Å at 90° (1.18 nm²) that is 25 Å high.", "dft": "Plane-wave PAW DFT, with a cutoff of 570 eV (around which the plane waves fade out), a 2×2 mesh of k-points shifted from Γ by 0.5 and 0.5 of a step, Gaussian smearing of 0.01 eV and a dipole correction. Each gas is one molecule in a box, at the same cutoff. Structures were converged on r²SCAN+rVV10's own forces, to 0.03 eV/Å unless a doubt says otherwise, by our optimiser, in which a learned potential only chooses the next point. Each energy is then a single point with a search for lower electronic states, magnetic ones included. The values in HSE06-D3(BJ), rev-vdW-DF2, RPBE and ωB97M-V are such single points on r²SCAN+rVV10's structures, and not those methods' own minima or saddles. RPBE has no dispersion term, so can put a state that dispersion binds, as it does a large adsorbed molecule, far too high.", "search": "Paths were searched with the potential PET-MAD (PET-MAD-S 1.6, learned from r²SCAN without spin), with D3(BJ) added. From 3 choices of reacting atoms it relaxed 80 poses with the bonds half made, tried to climb from 16 of them to saddles, and drove the bonds from 10 other starts, and found 10 paths, repeats included. The choices were of these sorts: end on; side on. One of the lowest paths was then tried in DFT. A lower path, or another reaction altogether, may exist. Any barrier between the gas and the path's start wasn't searched for in DFT. Beside those counts, a second search from 40 new starts, with another learned potential, offered DFT no further path. Paths that begin after some other reaction were refused.", "zero_point_terms": "They are harmonic, from the vibrations of 9 atoms at and around the reacting bonds, with all the others held."}, "known_errors": ["Where 17 saddles from the same search were set against experiments, mostly for small molecules on silicon and metals, r²SCAN+rVV10's energy from the gas was off by 0.38 eV on average (70% of their mean size), and too low in 16. Against seven measured activation energies of eliminations from silanes, halodisilanes and germanes in the gas, r²SCAN+rVV10 with zero-point terms was off by 0.18 eV on average (8%), and missed our mark on the changes between like reactions (0.28 eV off, or about 100% of their mean size). On those molecules ωB97M-V (7%) and CCSD(T) (5%) met our marks. The highest step of one atom's removal didn't predict the measured activation energies of eight whole etches of Si and SiO₂, and missed our mark. Three of those, all by halogens or their atoms, had a stage for which no path to a stable product was found, and the other five were off by 0.8 eV on average (about 80%).", "In a random 44 steps with a whole barrier, a harder search from another seed moved that by a mean 0.04 eV (3%), and lowered no highest saddle by over 0.05 eV, but in two it found only a barrier 0.3 or 0.5 eV (5 or 48%) higher. Of eight with a partial or stray path, it lowered one by 1.05 eV (75% of those barriers' mean). Of 11 with no barrier, it gave a saddle in one. ", "Energies are electronic ones, extrapolated to no smearing, with no zero-point, thermal or entropy terms and no spin–orbit coupling. They hold for this slab and coverage, and the slab's size wasn't varied for this case.", "Only this bond was searched, so the etchant may react more easily at another. "], "doubts": ["This is the flat monohydride, whereas a wafer that was last cleaned in HF is rougher and richer in H.", "Some of these results are doubtful; see the notes after them."], "reacting_bonds": {"mechanism_searched": "A search for the cleavage of just this bond found no path from the whole etchant and surface. So this one asked only for one F–F bond's parting beside it, and the equation tells what followed. A further try then did find a path for that cleavage, which has a record of its own.", "how_the_search_began": "side on", "bonds_to_break": ["F81–F82"], "pairs_that_the_search_drew_together": ["Si49–F81", "H73–F82"], "bonds_free_to_break_or_stay": ["Si49–H73"]}, "outcome": "No barrier was found along this path. DFT followed it downhill to the reacted state. It starts 0.04 eV below the reactants apart, with the gas's nearest atom 2.7 Å from one of the surface's.", "values": [{"quantity": "barrier from the path's start to its end", "definition": "No saddle was found, in r²SCAN+rVV10. The other methods didn't test that.", "eV": {"r²SCAN+rVV10": 0.0}}, {"quantity": "reaction energy", "definition": "The energy of the path's end less that of the reactants apart. It's negative where the step releases energy. The product is the minimum in which this path ends, and may not be the lowest.", "eV": {"r²SCAN+rVV10": -5.95, "HSE06-D3(BJ)": -5.69, "rev-vdW-DF2": -5.72, "RPBE": -5.02, "ωB97M-V": -6.06}, "agreement": "The slab's 4 methods with dispersion agree on the sign, and span 0.37 eV, or 6% of r²SCAN+rVV10's value. RPBE, without dispersion, has the same sign as r²SCAN+rVV10.", "zero_point_term_to_add_eV": {"r²SCAN+rVV10": 0.07}}], "states": {"about": "All of these are r²SCAN+rVV10's, unless a key names another method. An atom's number is its place in the cell, and a bonded neighbour is any atom within about 1.3 times the sum of the covalent radii, which at a saddle can be a mere contact. Energies count from the surface before the step, with any arriving gas far away. Stiff vibrations are the harmonic ones above 1300 cm⁻¹, of the atoms around the reacting bonds alone. Bader's charges are left out where their basins were doubtful, and on a slab with covalent bonds between like atoms, where their signs can mislead. Löwdin's are on another scale, and are too positive by the electrons that their orbitals miss, as their mean shows. A slab's gap and edges are those of the whole thin slab at its k-points, surface states and underside included, so they aren't the material's own. Those points omit Γ, so they can overstate even the slab's gap, and serve only to compare states. Where a molecule has no bound empty level, its LUMO is a state of its box. The dipole is the whole cell's, and is positive where its positive end is on top.", "in_order": [{"state": "the surface before the step", "is": "a minimum", "lengths_Å": {"Si49–H73": 1.49}, "stiff_vibrations_per_cm": [2155, 2162], "bonded_neighbours_Å": {"Si49": "H73 1.49, Si41 2.36, Si48 2.36, Si52 2.41", "H73": "Si49 1.49"}, "loewdin_charges_e": {"Si49": 0.15, "H73": -0.04, "mean of all atoms": 0.04}, "gap_eV": {"r²SCAN+rVV10": 1.69, "HSE06-D3(BJ)": 2.12}, "band_edges_from_the_vacuum_eV": {"r²SCAN+rVV10": {"highest_filled": -5.24, "lowest_empty": -3.56}, "HSE06-D3(BJ)": {"highest_filled": -5.49, "lowest_empty": -3.37}}, "dipole_e_Å": 0.04}, {"state": "the arriving gas", "is": "a molecule of F₂", "lengths_Å": {"F81–F82": 1.4}, "bonded_neighbours_Å": {"F81": "F82 1.40", "F82": "F81 1.40"}, "loewdin_charges_e": {"F81": 0.02, "F82": 0.02, "mean of all atoms": 0.02}, "homo_lumo_gap_eV": {"r²SCAN+rVV10": 4.73, "HSE06-D3(BJ)": 7.19}}, {"state": "the path's start", "is": "no minimum, but the point from which DFT's free relaxation began, as the potential's search placed it", "energy_eV": -0.04, "lengths_Å": {"F81–F82": 1.4, "Si49–F81": 3.97, "H73–F82": 2.74, "Si49–H73": 1.49}}, {"state": "the path's end", "is": "a minimum", "energy_eV": -5.95, "lengths_Å": {"F81–F82": 2.67, "Si49–F81": 1.81, "H73–F82": 2.93, "Si49–H73": 1.48}, "stiff_vibrations_per_cm": [2206, 2217], "bonded_neighbours_Å": {"Si49": "H73 1.48, F81 1.81, Si41 2.33, Si48 2.34", "H73": "Si49 1.48", "F81": "Si52 1.79, Si49 1.81", "F82": "Si56 1.71"}, "loewdin_charges_e": {"Si49": 0.65, "H73": -0.04, "F81": -0.4, "F82": -0.55, "mean of all atoms": 0.04}, "gap_eV": {"r²SCAN+rVV10": 1.23, "HSE06-D3(BJ)": 1.67}, "dipole_e_Å": -0.09, "other_bonds_since_the_reactants": "Si52–F81 and Si56–F82 formed, and Si49–Si52 parted"}]}, "structures": {"about": "Positions in Å of the reacting groups and the atoms that hold them, with the vacuum along +z. The minima and saddles are r²SCAN+rVV10's. The slab is periodic in its plane, so two bonded atoms may be printed a cell apart.", "the path's start": "Si41 4.15 6.72 13.72; Si48 1.44 4.00 13.72; Si49 3.22 4.94 14.94; Si52 4.92 3.23 14.95; Si56 0.51 2.21 14.95; H73 2.83 5.33 16.33; F81 3.63 4.44 18.86; F82 2.32 4.92 18.99", "the path's end": "Si41 4.19 6.80 13.68; Si48 1.33 3.99 13.75; Si49 2.88 5.31 14.90; Si52 5.26 2.89 14.92; Si56 0.76 2.33 15.36; H73 2.46 5.81 16.23; F81 4.15 4.17 15.50; F82 1.97 2.92 16.40"}, "notes_on_the_results": {"doubts": ["By the path's end, Si49–Si52 parted too. The search didn't ask for that, and the energies include it."]}, "run_times": ["search for the step's paths with the learned potential PET-MAD and D3(BJ), 2 runs (82 atoms): 1,130 to 2,484 s each on 16 vCPUs (AMD EPYC, Intel Xeon).", "starts for a second search with the learned potential PET-MAD and D3(BJ), 2 runs (82 atoms): 232 to 430 s each on 8 vCPUs (AMD EPYC).", "searches for saddles and their ends with a learned potential, and not DFT, 2 runs (82 atoms): 82 to 169 s each on one shared H100.", "search for the lowest product with the learned potential PET-MAD and D3(BJ) (82 atoms): 135 s on 16 vCPUs (AMD EPYC).", "r²SCAN+rVV10 relaxation, with the learned potential PET-MAD choosing the steps, 8 runs (80 atoms): 23 to 95 s each on 16 vCPUs (AMD EPYC, Intel Xeon).", "r²SCAN+rVV10 single point, with a search for lower electronic states, 12 runs (80 to 82 atoms): 57 to 160 s each on 16 vCPUs (AMD EPYC, Intel Xeon).", "r²SCAN+rVV10 relaxation of a molecule in the DFT code, with the learned potential PET-MAD choosing the steps, 3 runs (2 atoms): 14 to 32 s each on 8 vCPUs (AMD EPYC, Intel Xeon).", "r²SCAN+rVV10 single point of a molecule in the DFT code, with a search for lower electronic states, 3 runs (2 atoms): 18 to 27 s each on 8 vCPUs (AMD EPYC, Intel Xeon).", "first guesses at the step's saddles with the learned potential PET-MAD and D3(BJ) (82 atoms): 342 s on 16 vCPUs (AMD EPYC).", "relaxations with a learned potential, and not DFT (80 atoms): 10 s on one shared H100.", "checks of the proposed structures with the learned potential PET-MAD and D3(BJ) (82 atoms): 21 s on 8 vCPUs (AMD EPYC).", "rev-vdW-DF2 single point of a molecule in the DFT code, with a search for lower electronic states, 3 runs (2 atoms): 8 to 26 s each on 8 vCPUs (AMD EPYC, Intel Xeon).", "RPBE single point of a molecule in the DFT code, with a search for lower electronic states, 3 runs (2 atoms): 5 to 16 s each on 8 vCPUs (AMD EPYC, Intel Xeon).", "HSE06-D3(BJ) single point of a molecule in the DFT code, with a search for lower electronic states, 3 runs (2 atoms): 14 to 36 s each on 8 vCPUs (AMD EPYC, Intel Xeon).", "ωB97M-V single point of a molecule in the DFT code, with a search for lower electronic states, 3 runs (2 atoms): 33 to 77 s each on 8 vCPUs (AMD EPYC, Intel Xeon).", "rev-vdW-DF2 single point, with a search for lower electronic states, 5 runs (80 to 82 atoms): 30 to 58 s each on 16 vCPUs (AMD EPYC).", "RPBE single point, with a search for lower electronic states, 5 runs (80 to 82 atoms): 23 to 44 s each on 16 vCPUs (AMD EPYC).", "HSE06-D3(BJ) single point, with a search for lower electronic states, 5 runs (80 to 82 atoms): 13 to 19 s each on one H200.", "ωB97M-V single point, with a search for lower electronic states, 5 runs (80 to 82 atoms): 29 to 36 s each on one H200.", "r²SCAN+rVV10 force constants by finite differences in the DFT code, 7 runs (80 to 82 atoms): 490 to 881 s each on 16 vCPUs (AMD EPYC 9755, Intel Xeon 6975P-C).", "r²SCAN+rVV10 force constants by finite differences in the DFT code, 3 runs (2 atoms): 20 to 55 s each on 8 vCPUs (AMD EPYC, Intel Xeon).", "r²SCAN+rVV10 search for saddles and their ends in the DFT code, with the learned potential PET-MAD choosing the steps (82 atoms): 458 s on 16 vCPUs (AMD EPYC).", "search for open lines to the bond with the learned potential PET-MAD and D3(BJ) (82 atoms): 606 s on 16 vCPUs (AMD EPYC).", "r²SCAN+rVV10 search for a direct attack in the DFT code, with the learned potential PET-MAD choosing the steps, 2 runs (82 atoms): 366 to 503 s each on 16 vCPUs (AMD EPYC, Intel Xeon).", "rev-vdW-DF2 single points on 2 structures in the DFT code, with a search for lower electronic states (82 atoms): 281 s on 16 vCPUs (Intel Xeon).", "RPBE single points on 2 structures in the DFT code, with a search for lower electronic states (82 atoms): 148 s on 16 vCPUs (Intel Xeon).", "HSE06-D3(BJ) single points on 2 structures in the DFT code, with a search for lower electronic states (82 atoms): 1,007 s on 16 vCPUs (AMD EPYC).", "ωB97M-V single points on 2 structures in the DFT code, with a search for lower electronic states (82 atoms): 2,540 s on 16 vCPUs (Intel Xeon).", "single points of a molecule or a capped cluster in HSE06-D3(BJ), ωB97M-V, r²SCAN+rVV10, in a triple-zeta basis, in the DFT code, 5 runs (2 to 16 atoms): 3 to 11 s each on 8 vCPUs (AMD EPYC).", "CCSD(T) of a molecule or a capped cluster in a triple-zeta basis, with MP2 in a quadruple-zeta one, in the DFT code, 4 runs (2 to 14 atoms): 3 to 68 s each on 8 vCPUs (AMD EPYC).", "CCSD(T) of a molecule or a capped cluster in a triple-zeta basis, with MP2 in a quadruple-zeta one, in the DFT code (16 atoms): 76 s on 16 vCPUs (Intel Xeon)."]}